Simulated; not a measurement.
{"formula": "Mg2GaPN4", "space_group": "Pmn2_1", "property": "vacancy", "of": {"defect": "P vacancy", "charge": 0}, "method": {"name": "r²SCAN supercell, relaxed in a fixed cell", "program": "dft", "known_error": "In 25 pure metals the vacancy's energy was 0.3 eV from the measured one on average and up to 1.1 eV off, and five vacancies other than O's in compounds with a gap were 0.2 to 1.1 eV too low; no alloy or metallic compound was checked, and of magnetic compounds only two oxides, whose O vacancies were 0.3 and 0.9 eV too high."}, "notes": ["It is in a supercell of 128 atoms that repeats every 11.9 Å.", "In the compound the chemical potential of P is at most its element's, and wherever it is lower, the vacancy costs less by as much.", "Only the neutral defect was calculated, though in a crystal with a gap a charged one may cost less.", "The remaining notes are on the crystal's structure and ground state.", "The gap in r²SCAN is typically 20 to 30% too narrow, by our tests."], "values": {"formation_energy_with_its_atom_put_in_its_element_eV": 9.01, "the_same_with_no_atom_moved_eV": 13.85, "element_as": "black P (space group Cmce; measured enthalpies usually start from red P or else from white P, which lies higher)", "change_of_net_moment_muB": 1.0}, "structure": {"cell": {"a": 6.144, "b": 5.633, "c": 5.075}, "sites": [["Mg", "4b", 0.2479, 0.171, 0], ["Ga", "2a", 0, 0.3542, 0.4933], ["P", "2a", 0, 0.6644, 0.9904], ["N", "2a", 0, 0.3924, 0.1112], ["N", "2a", 0, 0.6553, 0.667], ["N", "4b", 0.2226, 0.8126, 0.089]], "relaxed_in": "r²SCAN", "starting_structure": "a calculated one from the Alexandria database"}, "ground_state": {"method": "r²SCAN", "program": "dft", "energy_above_hull_meV_per_atom": 34, "magnetic_order": "none"}, "notes_on_the_results": {"notes": ["Relaxing moves the nearest atoms: 4 N by 0.11 to 1.24 Å inwards. That counts only the distance from the site, and the whole move is up to 2.12 Å. The distances that shorten by 0.4 Å or more, to under 3.6 Å, are 3 N–N from 2.72 to 1.41 Å, 1 Mg–N from 4.65 to 2.86 Å, 1 Mg–N from 4.18 to 2.87 Å, 1 Ga–N from 4.56 to 2.74 Å, 2 Mg–N from 3.62 to 3.11 Å, 1 Ga–N from 4.20 to 2.86 Å and 4 more, which may include new bonds.", "The crystal's gap in r²SCAN is 3.13 eV, and the vacancy leaves 2.0 electrons in it, about 0.5 eV above the valence band, and 1.0 electrons in it, about 1.4 eV above the valence band, and 1.0 empty states in it, about 2.8 eV above the valence band.", "A learned potential (PET-OMat) gave DFT its first guess. It also pushed the atoms around this vacancy to look for other minima, and the lowest that it reached in that way led DFT to a higher form. Nine further starting structures for DFT had a new bond or two between the vacancy's anions, or one anion moved into the empty site. One of the second kind gave the lowest form. Also relaxed: the same site from a starting structure with bonded anions, 0.42 eV higher (its largest move is N's 2.04 Å, its shortest new contact is N–N at 1.39 Å and its highest filled level lies about 1.0 eV above the valence band); the same site from a pushed guess, 0.49 eV higher (its largest move is N's 2.03 Å, its shortest new contact is N–N at 1.39 Å and its highest filled level lies about 1.1 eV above the valence band); the same site from a starting structure with bonded anions, 2.26 eV higher (its largest move is N's 1.74 Å, its shortest new contact is N–N at 1.23 Å and its highest filled level lies about 0.5 eV above the valence band); the same site from a starting structure with bonded anions, 2.90 eV higher; the same site from a starting structure with bonded anions, 3.59 eV higher; the same site from a starting structure with bonded anions, 3.63 eV higher; the same site from a starting structure with bonded anions, 3.76 eV higher."]}, "run_times": {"this_property": ["The learned potential PET-OMat, relaxations of a supercell with a vacancy (127 atoms, 1 defect position): 3.5 min on 16 vCPUs (AMD EPYC).", "r²SCAN relaxation in a fixed cell, 24 runs (4 k-points): from 25 s (128 atoms, 5 steps) to 3.3 min (127 atoms, spin-polarised, 11 steps) on 16 vCPUs, summing to 34 min.", "r²SCAN single point, 27 runs (127 atoms, spin-polarised): from 27 s (4 k-points) to 2.6 min (16 k-points) on 16 vCPUs (AMD EPYC), summing to 25 min.", "r²SCAN single point, 2 runs (16 atoms): 7 s (32 k-points) and 13 s (128 k-points) on 4 vCPUs (AMD EPYC).", "Together these used 17 vCPU-hours.", "Its runs, timed or not, include those on the perfect crystal, but not any shared ones behind its element's energy."]}}